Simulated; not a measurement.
{"formula": "Sc3Ni8Pt", "space_group": "R3m", "property": "relaxed structure and formation energy", "method": {"name": "r²SCAN", "program": "dft", "known_error": "On magnetic metals in our tests, it missed measured formation enthalpies by 0.08 eV per atom and volumes by 2% on average. Its competing phases and elements may have used any of our builds. Put on one zero, their energies agreed within 0.13 meV per atom in nine of ten, but about one magnetic run in fifty ended in another state."}, "notes": ["A learned potential took the relaxation's first steps, and DFT finished it. No distortion of lower symmetry was looked for, except any that an order of spins or orbitals brings, so the crystal may be unstable against one.", "The values with spin–orbit coupling rest on a further run, with no atom moved and the spins started along c. All the others leave it out.", "The hull is built from a list of measured and predicted phases of these elements, in the same method. Most of those were relaxed by a learned potential and then loosely by DFT, which in a few left the potential's cell as it was.", "In our tests the cohesive energies of 22 transition metals missed by 0.4 eV per atom on average, and a compound carries its elements' errors in proportion.", "The states at the Fermi level are averaged over about 0.1 eV.", "A label such as Sc1 counts that element's sites, in the structure's order.", "The formation energy is relative to hcp Sc (ferromagnetic in r²SCAN, unlike the real metal; the moments lower that metal by about 40 meV per Sc atom), ferromagnetic fcc Ni and fcc Pt.", "Our list of phases has no other structure of this formula, so none was compared."], "caution": "Some of these results are doubtful; see the notes after them.", "structure": {"cell": {"a": 4.788, "c": 23.593}, "sites": [["Sc", "3a", 0, 0, 0], ["Sc", "3a", 0, 0, 0.1315], ["Sc", "3a", 0, 0, 0.5172], ["Ni", "3a", 0, 0, 0.3199], ["Ni", "3a", 0, 0, 0.8197], ["Ni", "9b", 0.1672, 0.8328, 0.4033], ["Ni", "9b", 0.1683, 0.8317, 0.9025], ["Pt", "3a", 0, 0, 0.636]], "relaxed_in": "r²SCAN", "before_relaxation": {"source": "a calculated one from the Alexandria database", "space_group": "R3m", "cell": {"a": 4.838, "c": 23.776}, "sites": [["Sc", "3a", 0, 0, 0], ["Sc", "3a", 0, 0, 0.1312], ["Sc", "3a", 0, 0, 0.5171], ["Ni", "3a", 0, 0, 0.3201], ["Ni", "3a", 0, 0, 0.8197], ["Ni", "9b", 0.1669, 0.8331, 0.4034], ["Ni", "9b", 0.168, 0.832, 0.9024], ["Pt", "3a", 0, 0, 0.6359]]}}, "values": {"formation_energy_eV_per_atom": -0.492, "energy_above_hull_meV_per_atom": 3, "cohesive_energy_eV_per_atom": 5.07, "band_gap_eV": 0.0, "states_at_fermi_level_per_eV_per_atom": 0.69, "unenhanced_sommerfeld_coefficient_mJ_per_K2_per_mol_of_atoms": 1.63, "density_g_per_cm3": 8.5, "volume_Å3_per_atom": 13.01, "magnetic_order": "ferromagnetic", "kind_of_order_is_decided_in_this_method": false, "net_moment_μB_per_formula_unit": 1.63, "formation_energy_with_spin_orbit_eV_per_atom": -0.488, "band_gap_with_spin_orbit_eV": 0.0, "states_at_fermi_level_with_spin_orbit_per_eV_per_atom": 0.69, "dimensions_of_bonding": 3, "is_polar": true, "nearest_neighbours_Å": {"Ni–Ni": 2.37, "Sc–Ni": 2.69, "Ni–Pt": 2.74}, "neighbours": {"Sc1": "12 Ni (3 at 2.69, 3 at 2.78 and 6 at 2.91 Å), 3 Pt at 2.86 Å and 1 Sc at 3.10 Å", "Sc2": "12 Ni (6 at 2.80, 3 at 2.81 and 3 at 2.82 Å) and 4 Sc (3 at 3.03 and 1 at 3.10 Å)", "Sc3": "12 Ni (6 at 2.69, 3 at 2.86 and 3 at 3.02 Å), 1 Pt at 2.80 Å and 3 Sc at 3.03 Å", "Ni1": "6 Ni at 2.41 Å, 3 Sc at 2.78 Å and 3 Pt at 2.79 Å [icosahedron]", "Ni2": "6 Ni at 2.40 Å and 6 Sc (3 at 2.81 and 3 at 2.86 Å) [icosahedron]", "Ni3": "6 Ni (2 at 2.39, 3 at 2.40 and 1 at 2.41 Å), 1 Pt at 2.74 Å and 5 Sc (2 at 2.80, 2 at 2.91 and 1 at 3.02 Å) [icosahedron]", "Ni4": "6 Ni at 2.37 to 2.42 Å, 4 Sc (3 at 2.69 and 1 at 2.82 Å) and 2 Pt at 2.87 Å [icosahedron]", "Pt": "12 Ni (3 at 2.74, 3 at 2.79 and 6 at 2.87 Å) and 4 Sc (1 at 2.80 and 3 at 2.86 Å)"}, "lowest_mixture_of_other_formulas": [{"formula": "ScNi3", "space_group": "R-3m", "share_of_atoms": 0.667, "formation_energy_eV_per_atom": -0.401, "structure_is_by_analogy": true}, {"formula": "ScNi2Pt", "space_group": "P4/mmm", "share_of_atoms": 0.333, "formation_energy_eV_per_atom": -0.682, "structure_is_from": "Alexandria"}], "energy_above_that_mixture_meV_per_atom": 3}, "notes_on_the_results": {"notes": ["The relaxed crystal is itself among the listed phases, one from Alexandria.", "The magnetic order is undecided, since the lowest states are too close to rank with confidence. DFT often gives a metal weak moments that the real one lacks, so this one's may not be real."]}, "run_times": {"relaxation_and_ground_state": ["The learned potential PET-OMat, first guess at the structure, which DFT may not use (12 atoms): 8 s on 4 vCPUs (AMD EPYC).", "r²SCAN single point, 10 runs (12 atoms): from 20 s (242 k-points, spin-polarised, light settings) to 2.5 min (784 k-points, spin-polarised) on 4 vCPUs, summing to 8.2 min.", "r²SCAN relaxation (12 atoms, 256 k-points, spin-polarised, 5 steps): 4.9 min on 4 vCPUs (AMD EPYC 7R43).", "r²SCAN single point with band energies (12 atoms, 784 k-points, bands at 154 k-points, spin-polarised): 1.8 min on 4 vCPUs (AMD EPYC).", "r²SCAN single point with density of states (12 atoms, 108 k-points, 864-point k-mesh for the density of states, spin-polarised): 91 s on 4 vCPUs (Intel Xeon Platinum 8259CL).", "r²SCAN+SOC single point with density of states (12 atoms, 108 k-points, 864-point k-mesh for the density of states): 2.3 min on 16 vCPUs (AMD EPYC).", "Together these used 1.7 vCPU-hours."]}}